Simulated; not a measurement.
{"material": "amorphous Hf₄₂Ti₂₄Si₁₉Al₁₅ oxide", "nominal_atomic_percent": {"Al": 5.13, "Hf": 14.36, "O": 65.81, "Si": 6.5, "Ti": 8.21}, "how_its_cells_were_made": "The learned potential PET-MAD-S 1.6 cooled 6 melts of about 99 atoms (starting temperature 3800 to 4200 K) at 83 to 93 K/ps, with its pressure corrected to DFT's, to 45% of their starting temperature, and then to 300 K in a few ps. VASP, in r²SCAN+rVV10 without spin, then relaxed each glass's atoms and volume at 0 K. Springs kept the hot anions from pairing. So fast a quench leaves more disorder than a real glass has, and the composition may really crystallise or unmix.", "cell": "Number 1 of 6. One cell's values scatter about the glass's.", "atoms_in_the_cell": {"Al": 6, "Hf": 14, "O": 65, "Si": 6, "Ti": 8}, "structure": {"method": "A learned potential's quench, last relaxed in r²SCAN+rVV10 by our DFT code.", "cubic_cell_side_angstrom": 10.393, "positions_angstrom": {"Al": [[0.96, 3.51, 8.49], [2.71, 5.85, 9.65], [6.74, 0.61, 8.35], [0.4, 0.35, 5.74], [4.52, 6.63, 7.36], [4.05, 9.17, 1.8]], "Hf": [[1.83, 1.14, 0.51], [8.11, 0.31, 4.34], [2.65, 7.9, 4.91], [7.48, 5.31, 7.5], [3.49, 1.9, 8.07], [8.31, 8.14, 8.57], [2.61, 4.4, 5.94], [3.02, 4.56, 2.61], [7.71, 3.58, 3.43], [8.8, 2.61, 10.11], [0.31, 2.74, 2.99], [2.45, 0.47, 3.58], [0.78, 6.82, 7.42], [5.46, 7.12, 0.47]], "O": [[2.22, 2.38, 2.2], [0.04, 4.17, 9.92], [1.99, 6.42, 3.66], [7.97, 3.66, 1.37], [9.14, 6.65, 4.08], [6.27, 1.06, 1.94], [4.39, 1.23, 3.74], [10.05, 8.01, 2.13], [2.1, 9.83, 5.29], [5.75, 8.84, 1.83], [9.75, 2.61, 8.18], [10.23, 8.59, 8.17], [1.04, 0.01, 2.18], [9.7, 9.75, 4.75], [5.72, 4.92, 0.33], [4.91, 7.59, 4.96], [4.21, 6.59, 9.12], [4.07, 4.89, 4.48], [4.83, 8.39, 7.31], [8.31, 9.82, 2.32], [1.0, 1.54, 4.49], [6.83, 5.27, 3.99], [3.15, 8.92, 3.22], [0.67, 5.12, 6.07], [5.97, 9.06, 9.77], [0.76, 7.51, 5.56], [3.71, 8.38, 0.3], [9.16, 1.39, 5.93], [2.8, 0.13, 9.18], [2.01, 2.49, 9.48], [4.29, 2.19, 6.15], [3.66, 0.49, 1.57], [7.13, 6.74, 1.75], [3.0, 6.43, 6.45], [8.87, 1.85, 3.25], [6.64, 2.32, 4.59], [1.97, 2.89, 7.05], [7.06, 6.68, 9.46], [4.99, 0.47, 8.29], [4.42, 6.29, 2.24], [5.6, 5.36, 6.97], [1.76, 3.96, 4.17], [0.65, 9.98, 10.09], [7.5, 1.01, 9.96], [10.26, 1.92, 0.92], [7.44, 9.62, 7.49], [6.06, 0.12, 5.47], [0.93, 4.68, 1.94], [4.39, 3.58, 8.66], [1.32, 6.52, 0.03], [7.24, 2.07, 7.59], [3.24, 4.6, 0.42], [4.69, 2.28, 0.32], [7.32, 7.29, 6.76], [7.32, 8.62, 4.34], [0.95, 0.35, 7.42], [9.57, 4.23, 3.79], [1.85, 5.13, 8.27], [7.82, 4.23, 9.25], [8.36, 3.98, 6.31], [2.23, 8.34, 8.24], [9.29, 6.01, 0.8], [8.51, 9.04, 0.02], [4.71, 3.35, 2.49], [9.29, 6.32, 7.97]], "Si": [[5.31, 1.53, 5.09], [1.17, 9.6, 8.54], [8.63, 2.51, 6.94], [0.34, 5.36, 0.59], [4.8, 1.79, 1.96], [4.61, 3.83, 10.25]], "Ti": [[9.97, 9.51, 1.32], [5.27, 6.1, 3.89], [4.18, 9.18, 8.93], [0.36, 5.77, 4.36], [6.36, 8.62, 5.98], [6.97, 10.01, 0.9], [8.33, 7.71, 2.97], [7.67, 5.32, 0.4]]}}, "density": {"method": "The volume that VASP's r²SCAN+rVV10 gave after the learned potential's quench.", "known_error": "It was 4% from the measured density (root mean square) in 45 oxide glasses and dense films.", "g_per_cm3": 6.29}, "thermal_conductivity": {"method": "Calculated by the harmonic theory of Allen and Feldman, in r²SCAN+rVV10 without spin, by our plane-wave PAW DFT code. That relaxed the cell's atoms again at its volume, to 0.003 eV/Å, and found its force constants by perturbation theory, at 500 eV and Γ. They were interpolated to 4×4×4 wavevectors, with the long-ranged forces of the Born charges. A mode's diffusivity sums its couplings to the others by the heat flux, and we gave that sum's delta function a Gaussian's standard deviation of 1.3 meV, which is four spacings of the lower half of the modes. The modes have Bose–Einstein statistics, and the structure is frozen at every temperature. Anharmonicity, the long free paths of sound waves, any electrons' heat and a film's interfaces are left out.", "known_error": "It usually reads low, and it failed its check on films. For about 55 bulk oxide glasses at room temperature, it gave a median 0.8 of the measured value, and 0.65 to 1.1 for eight in ten. About a quarter of those were measured as diffusivities, which we multiplied by our own heat capacities. For 19 oxide and nitride films the median was 0.8 too, but that range was 0.5 to 1.6, and it predicted the changes between one laboratory's films no better than assuming none. In–Zn and In–Ga–Zn oxides read 0.45 to 0.75, and no oxide of Hf or Zr could be checked. Other temperatures are nearly unchecked, and the cold values can be much lower still, as Si₃N₄'s was at 100 K.", "at_300_k_w_per_m_k": 0.889, "along_x_y_and_z_at_300_k_w_per_m_k": [0.916, 0.871, 0.879], "by_temperature_w_per_m_k": {"100 K": 0.397, "150 K": 0.576, "200 K": 0.713, "250 K": 0.815, "300 K": 0.889, "400 K": 0.984, "500 K": 1.04, "600 K": 1.07}}, "dielectric_response": {"method": "Perturbation theory in r²SCAN+rVV10 by our DFT code, on a shifted 2×2×2 mesh, with the ions' part from the harmonic modes at Γ. One soft mode can dominate that part in a cell.", "known_error": "These weren't themselves checked against measurements. In 356 oxide cells both constants were a median 2% above those of a method in VASP, whose static constant erred by about 25% against measured oxides. That one was 1.6 to 1.8 times too high for five of nine films with much La or Zr, and only 0.4 to 0.6 of the four highest measured constants, those of Nb₂O₅, SrTa₂O₆, LaLuO₃ and a bismuth borate.", "electronic_dielectric_constant": 4.16, "static_dielectric_constant": 16.8, "mean_born_charges_e": {"Al": 3.0, "Hf": 4.89, "O": -2.27, "Si": 3.76, "Ti": 4.82}}, "run_times": ["r²SCAN+rVV10 relaxation, perturbation theory with a field and Allen–Feldman sums in our DFT code (99 atoms): 541 s on 16 vCPUs (AMD EPYC)."]}